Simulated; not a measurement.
{"formula": "Cr5Ge3", "space_group": "I4/mcm", "property": "dilute substitutional solute", "of": {"solute": "Sn"}, "method": {"name": "r²SCAN supercell, relaxed in a fixed cell and corrected for its strain", "program": "dft", "known_error": "In pure non-magnetic metals, plain r²SCAN missed 22 measured heats of solution by 0.13 eV on average and up to 0.5, 32 changes of volume by 0.6 Å³ and up to 3.8, with transition metals' the worst, and 18 bindings with a vacancy by 0.07 eV and up to 0.2, and all three heats at saturation were 0.3 to 0.7 eV too high; no compound was checked; no magnet was checked in this functional."}, "notes": ["One atom of Sn took the place of one of Ge or Cr in an antiferromagnetic supercell of 48 atoms that repeats every 9.7 Å, and the atoms were relaxed in the fixed cell. Each of four unlike sites was calculated.", "An element's sites are numbered in the order in which the structure lists them.", "The remaining notes are on the crystal's structure and ground state.", "r²SCAN can give a metal moments that are too large, or that the real one lacks, and can choose the wrong order.", "r²SCAN's large moments on Cr made several metals' volumes over 5% too large in our tests."], "caution": "The crystal's structure or ground state is in some doubt; see the notes after the results.", "structure": {"cell": {"a": 9.737, "c": 4.964}, "sites": [["Cr", "4b", 0, 0.5, 0.25], ["Cr", "16k", 0.0761, 0.2319, 0], ["Ge", "4a", 0, 0, 0.25], ["Ge", "8h", 0.1668, 0.6668, 0]], "relaxed_in": "r²SCAN", "starting_structure": "a calculated one from the Materials Project"}, "values": {"replaces": "Ge", "site": ["Ge", "8h", 0.1668, 0.6668, 0], "heat_of_solution_from_its_element_eV": 0.76, "chemical_potential_of_the_replaced_atom_for_that_heat_from_its_element_eV": -0.03, "heat_of_solution_at_saturation_eV": 0.76, "change_of_volume_Å3_per_solute_atom": 11.2}, "ground_state": {"method": "r²SCAN", "program": "dft", "energy_above_hull_meV_per_atom": 0, "magnetic_order": "antiferromagnetic"}, "notes_on_the_results": {"notes": ["Its heat of solution on Ge2 is 0.76 eV, counted from grey Sn (space group Fd-3m). That is for the growth of the host that favours the solute most, with a chemical potential, counted from the element at 0 K, of −0.03 eV for Ge, in equilibrium with elemental Cr. The heat would be 0.96 eV on Ge1, 1.66 eV on Cr1 and 1.82 eV on Cr2, in the growth that favours each. So those differences needn't be site preferences. The Sn prefers the site of Ge2 to that of Cr1 by 0.92 eV where the host is grown poorest in Ge, and the site of Ge2 to that of Cr1 by 0.87 eV where it is poorest in Cr. None of the compounds of Sn that were calculated would form first in that growth, so the heat at saturation is the same. The higher the heat at saturation, the less dissolves. r²SCAN puts grey tin about 0.1 eV too low beside the metal, which raises a heat that is counted from it.", "With the Sn on Ge2, relaxing moves the nearest atoms: 10 Cr by 0.08 Å outwards on average. The Sn ends 0.02 Å off the site, and as nearest neighbours has 10 Cr at 2.66 to 2.92 Å. By the cell's stress and the host's bulk modulus, each atom of Sn would swell the crystal by 11.2 Å³, or 76% of a mean atom's volume. For the fixed cell's strain, 0.03 eV has been taken off its energy there. For a large misfit, larger cells changed the heats by up to 0.2 eV in our three tests, and may change them by more. The Sn has next to no moment.", "On Ge1 the Sn would change the volume by +12.0 Å³, and has 2 Ge at 2.56 Å and 8 Cr at 2.74 to 2.80 Å. On Cr1 it would change the volume by +14.9 Å³, and has 10 Cr at 2.60 to 3.05 Å and 4 Ge at 2.80 Å. On Cr2 it would change the volume by +17.3 Å³, and has 6 Ge at 2.67 to 3.04 Å and 5 Cr at 2.71 to 2.92 Å.", "No site between the atoms was calculated. Each cell was relaxed again after the Sn had been pushed 0.3 Å off its place, so that no symmetry could hold it. That gained no more than 0.02 eV. A lower form may still have been missed. Zero-point motion and the entropy of vibrations are left out.", "The remaining notes are on the crystal's structure and ground state.", "In its magnetic order, a distortion shifts atoms by up to 0.08 Å, which is averaged out in the structure that is given."]}, "run_times": {"this_property": ["Choice of a supercell: 2 s on 16 vCPUs (AMD EPYC).", "r²SCAN single point (16 atoms, 600 k-points, spin-polarised): 3.6 min on 16 vCPUs (AMD EPYC).", "r²SCAN single point, 6 runs (spin-polarised): from 1.9 min (16 atoms, 600 k-points) to 8.7 min (48 atoms, 200 k-points) on 16 vCPUs (AMD EPYC), summing to 28 min.", "r²SCAN relaxation in a fixed cell, 12 runs (48 atoms, 3×3×3 k-mesh, spin-polarised): from 67 s (7 steps) to 3.1 min (6 steps) on 16 vCPUs, summing to 26 min.", "Together these used 15 vCPU-hours.", "Its runs, timed or not, include those on the perfect crystal, but not any shared ones behind its elements' energies and its competing phases."]}}